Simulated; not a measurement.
{"formula": "CuGe", "space_group": "P6_3/mmc", "property": "optical response and colour of a metal", "method": {"name": "r²SCAN", "program": "dft", "known_error": "In our tests on 21 metals, its reflectance near 633 nm missed the measured one by 4 percentage points in the median, but by 19 to 28 in copper, TiN and AuAl₂, and in an earlier test by 38 in VN."}, "notes": ["The spectrum is that of independent particles, without local fields or spin–orbit coupling. The free electrons' damping isn't calculated, but taken as 0.1 eV. The transitions between bands are smeared by 0.1 eV, and their lifetimes, which would smooth peaks and dips, are left out.", "A reflectance is a flat surface's at normal incidence, and the colour is that of its mirror reflection in daylight. They and ε are means over polarisations. The film is free-standing and has that mean ε, and the sunlight is AM1.5G. The sphere is far smaller than the wavelength, and a value for a range is a mean over photon energy.", "r²SCAN puts the filled d bands of Cu too high, so any transitions from them begin too low, in a true metal by some tenths of an eV.", "The lowest plasmon is taken as the first energy at which ε₁ rises through zero with an ε₂ under 2, or under 5 if that zero is sharp. The strongest peak of energy loss can lie far higher. Over 8 eV ε₁ often grazes zero, so the plasmon can be many eV wide, and another zero could have counted. Its energy hasn't been tested against measurement."], "structure": {"cell": {"a": 3.797, "c": 4.887}, "sites": [["Cu", "2a", 0, 0, 0], ["Ge", "2c", "1/3", "2/3", 0.25]], "relaxed_in": "r²SCAN", "starting_structure": "a calculated one from the Alexandria database"}, "values": {"unscreened_plasma_energy_of_free_electrons_eV": 8.65, "least_unscreened_plasma_energy_over_polarisations_eV": 7.99, "polarisation_of_plasmon_and_onset": "across c", "lowest_plasmon_eV": 16.78, "interband_onset_eV": null, "reflectance_percent": {"450 nm": 82, "550 nm": 82, "633 nm": 82, "650 nm": 82}, "permittivity_at_633_nm": {"ε1": -33, "ε2": 25}, "interband_ε2": {"0.5 eV": 40, "0.75 eV": 50, "1 eV": 47, "1.25 eV": 33, "1.5 eV": 37, "2 eV": 22, "3 eV": 5.7, "5 eV": 6.3}, "plasmonic_quality_−ε1/ε2_at_633_nm": 1.3, "colour_CIELAB": {"L*": 93, "a*": -1, "b*": 0, "C*": 1}, "sunlight_absorbed_by_an_opaque_piece_percent": 19, "daylight_through_a_10_nm_film_percent": 15, "width_of_hyperbolic_range_eV": 0.0, "absorption_of_a_small_sphere_in_water_um2_per_um3": {"400 to 700 nm": 8.5, "700 to 1350 nm": 2.3}, "mean_interband_ε2_from_800_to_2500_nm": 42}, "ground_state": {"method": "r²SCAN", "program": "dft", "energy_above_hull_meV_per_atom": 119, "magnetic_order": "none"}, "notes_on_the_results": {"notes": ["The free electrons' plasma energy is 8.65 eV (9.0 across c and 8.0 along c). The plasmon is given for light polarised across c, where the crystal conducts best. That polarisation's ε₁ first rises through zero at 6.16 eV, but with an ε₂ of 4.7 that is too damped to count as a plasmon. With such a loss a zero counts only if its width is under a fifth of its energy, and this one's width is 3.66 eV. The lowest zero that is sharp, or has little loss, is the plasmon at 16.78 eV.", "Up to 8 eV, the mean ε₂ of the transitions between bands has local peaks of 54 at 0.8 eV, 39 at 1.6 eV, 7.6 at 3.8 eV and 6.1 at 6.4 eV. For light polarised across c, the ε₂ of the transitions between bands is already over 1 at 0.3 eV, the lowest energy that is looked at, so no onset is given. A clear window, in which it stays under 1 just above the plasmon, is looked for only where the plasmon lies under 5 eV.", "At 633 nm, depending on the polarisation, it reflects 84% across c and 78% along c, a contrast of 7 points by the unrounded values.", "The absorption of a small sphere of it in water has no strong, clear peak between 0.5 and 5 eV, but rises to 84 μm² per μm³ by 5 eV. The sphere's plasmon needs ε₁ near −3.5 and a small ε₂."]}, "run_times": {"this_property": ["r²SCAN single point with independent-particle optics (4 atoms, 1,296 k-points, 20 empty bands): 8.2 min on 4 vCPUs (AMD EPYC)."]}}